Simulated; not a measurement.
{"step": "SiF3* → SiF2* + F*", "face": "NiSi₂(111)", "about": "Part of a network of reactions for the thermal atomic layer deposition of NiSi2 on itself. The slab was cut from the crystal at rev-vdW-DF2's lattice (a = 5.437 Å), and is 10.9 Å thick, with its lowest 50% of atoms held and Si outermost. In rev-vdW-DF2 it had the lowest surface energy of 18 endings of 9 low-index faces that aren't polar, each in its smallest cell, at chemical potentials midway between those of the film's equilibria with its two neighbouring solids. In rev-vdW-DF2's tests of this slab with Cl, CO and an adatom, a finer k-mesh than the energies' moved an energy of adsorption by up to 0.02 eV (2.5%), a wider cell (where the site was the same) by 0.009 eV (1.1%), and more held layers by 0.01 eV (1.2%), where the percentages are of those energies' mean size.", "method": "Plane-wave PAW DFT in our DFT code. rev-vdW-DF2 made the structures and vibrations, from starts that learned potentials proposed, and r²SCAN+rVV10, optB88-vdW and RPBE are single points on those structures. optB88-vdW is close kin to rev-vdW-DF2, so their agreement shows little, and RPBE has no dispersion, so it binds large fragments too weakly. A star marks what is adsorbed. Each fragment is alone in its cell on a clean face, where a film that grows is crowded and rough. Energies are electronic, with no zero-point energy unless they say so. The slab is Ni36Si72, with its lowest 54 atoms held, in a cell of 1.15 nm² by 27.5 Å, with a dipole correction. Its k-mesh is 2×2 shifted for structures and 3×3 shifted for energies, which are extrapolated from a Gaussian smearing of 0.2 eV. Each energy had a search for lower electronic states. rev-vdW-DF2's also tested for a magnet, and the other methods have spin only where it found one. Wavenumbers are with the slab held still, so by the reduced mass the stretch of a bond to one of its atoms is too low, by up to about half where that atom is much the lighter. Reactants and products are each at their lowest found, and apart, from runs that aren't among those timed here. Atoms count as bonded within 1.22 times the sum of their covalent radii plus 0.1 Å, and hollows of different stacking aren't told apart.", "search": "The learned potential PET-MAD began 18 scans and 40 guesses with the bonds half made, and refined the lowest, which it also tried at 24 other places. Another learned potential climbed from 32 copies of the lowest tops. DFT tried 2 of the lowest paths, and a lower one may exist. Moves between sites and conformers are taken to be faster than the step. One calculator jumped between all these structures, which is the likely cause of any warning on its trajectory's energy.", "known_errors": ["Against 15 barriers of small molecules on Ru, Rh, Ir and NiAl, derived from measurements (three are those of functionals that match molecular beams, one of them RPBE), the mean absolute error was 0.41 eV (46% of the mean size) in rev-vdW-DF2, 0.50 (55%) in r²SCAN+rVV10, 0.35 (39%) in optB88-vdW and 0.16 (18%) in RPBE. On average rev-vdW-DF2 put the 7 from the gas 0.56 eV (77%) too low, the 5 splittings on the surface 0.29 eV (31%) too low and the 3 recombinations 0.28 eV (22%) too high. In rev-vdW-DF2, 29 differences between them of over 0.2 eV (0.87 on average) were 58% off, and 86% had the right sign. So rev-vdW-DF2 missed our pass mark (0.2 eV and 25%, with differences under 50% off and 85% right in sign). RPBE met it. Trends between faces are barely tested. No measured case had a halogen, a precursor or a large ligand, or was on Mo or a silicide.", "A random 162 steps were searched again on PET-MAD alone, about three times as hard and from another seed. In rev-vdW-DF2 its top was over 0.1 eV lower (about 14% of a typical barrier) in 24, and that much higher in 11. Only 10 of the lower ones were converged saddles that lead to the products, and those were at most 0.5 eV lower.", "As a test of the program alone, VASP made r²SCAN+rVV10 single points on the same structures for 1099 steps of smaller fragments without spin. Its barriers differed from our DFT code's by a mean 0.004 eV (0.6% of their mean size), and by at most 0.03."], "outcome": "The top is a saddle that was converged on DFT's forces, with a negative curvature along its mode. DFT relaxations from its two sides gave the structures before and after it. Those could stop at 0.05 eV/Å, so either may be a shelf and no true minimum.", "top_above_the_reactants_eV": {"rev-vdW-DF2": 1.0, "r²SCAN+rVV10": 1.07, "optB88-vdW": 1.07, "RPBE": 1.18, "range": "0.18 eV, 17% of their mean size (0.07 eV without RPBE)"}, "reaction_energy_eV": {"rev-vdW-DF2": 0.36, "r²SCAN+rVV10": 0.45, "optB88-vdW": 0.37, "RPBE": 0.35, "range": "0.10 eV, 26% of their mean size (0.09 eV without RPBE)", "signs": "agree"}, "rates": {"about": "By transition-state theory, at kT/h over the highest in free energy of the top and the two sides, with no tunnelling, diffusion or count of equivalent paths. Where two fragments meet, a constant is per site, and is to be multiplied by both coverages. The adsorbate's atoms vibrate harmonically on a rigid slab, with imaginary modes and those under 50 cm⁻¹ raised to that, which understates the entropy of what is loosely bound.", "°C": [200, 300, 400], "forward": {"rev-vdW-DF2_zero_point_change_to_the_top_eV": -0.03, "rev-vdW-DF2_prefactor_over_the_top_at_300_°C_per_s": "1.1e+12", "log10_rate_constant_per_s": {"rev-vdW-DF2": [1.7, 3.6, 4.9], "r²SCAN+rVV10": [1.0, 2.9, 4.3], "optB88-vdW": [0.9, 2.9, 4.3], "RPBE": [-0.2, 2.0, 3.5], "range": [1.9, 1.6, 1.4], "range_without_RPBE": [0.8, 0.7, 0.6]}}, "backward": {"rev-vdW-DF2_zero_point_change_to_the_top_eV": 0.0, "rev-vdW-DF2_prefactor_over_the_top_at_300_°C_per_s": "1.5e+12", "log10_rate_constant_per_s": {"rev-vdW-DF2": [5.4, 6.6, 7.4], "r²SCAN+rVV10": [5.6, 6.7, 7.6], "optB88-vdW": [4.7, 6.0, 6.9], "RPBE": [3.4, 4.9, 6.0], "range": [2.2, 1.8, 1.6], "range_without_RPBE": [0.9, 0.7, 0.7]}}}, "in_rev-vdW-DF2": {"apart": {"SiF3*": "Si to 1 Si", "F*": "F to 1 Si", "SiF2*": "Si to 2 Si"}, "along_the_path": {"before": {"eV_against_the_top_on_the_structures_mesh": -0.51, "parting_Si2–F3_Å": 1.61, "bonded": "Si to 1 Ni and 1 Si"}, "top": {"eV_against_the_top_on_the_structures_mesh": 0.0, "parting_Si2–F3_Å": 1.84, "bonded": "Si to 1 Ni and 2 Si; F to 1 Si"}, "after": {"eV_against_the_top_on_the_structures_mesh": -0.36, "parting_Si2–F3_Å": 3.25, "bonded": "Si to 1 Ni and 1 Si; F to 1 Si"}}, "at_the_top": {"bonds_to_the_slab_Å": {"Si2–Ni(s)": [2.34], "Si2–Si(s)": [2.46, 2.79], "F3–Si(s)": [1.91]}, "own_bonds_Å": {"F1–Si2": 1.6, "Si2–F3": 1.84, "Si2–F4": 1.61}, "bader_charge_e": -0.39, "bader_charges_e": {"F1": -0.85, "Si2": 2.19, "F3": -0.89, "F4": -0.85}, "work_function_eV": {"clean": 4.74, "with_it": 5.12}, "d_band_centre_of_the_bonded_atoms_when_clean_eV": -2.67, "largest_move_of_a_slab_atom_Å": 0.13, "wavenumbers_cm-1": "66i 66 83 123 162 169 241 306 384 453 799 883", "structure_Å": "F1 0.00 0.00 2.73; Si2 -1.12 0.29 1.64; F3 -2.09 -1.27 1.83; F4 -2.30 1.08 2.40; Ni(s) -0.71 -0.22 -0.61; Si(s) -2.62 -1.40 -0.01; Si(s) -0.63 2.12 0.06"}}, "run_times": ["a search for a fragment's poses with the learned potential PET-MAD (112 atoms): 1,472 s on 16 vCPUs (Intel Xeon).", "a search for a step's saddles with the learned potential PET-MAD (112 atoms): 2,546 s on 16 vCPUs (AMD EPYC).", "rev-vdW-DF2 search for a saddle and its ends in our DFT code, with the learned potential PET-MAD choosing the steps, 2 runs (112 atoms): 427 to 508 s each on 16 vCPUs (AMD EPYC).", "rev-vdW-DF2 relaxation of a slab in our DFT code (108 atoms): 33 s on 16 vCPUs (AMD EPYC).", "rev-vdW-DF2 single point on a slab in our DFT code, with a search for lower electronic states, 3 runs (108 to 112 atoms): 26 to 348 s each on 16 vCPUs (AMD EPYC).", "r²SCAN+rVV10 single point on a slab in our DFT code, with a search for lower electronic states, 2 runs (108 to 112 atoms): 128 to 159 s each on 16 vCPUs (AMD EPYC).", "optB88-vdW single point on a slab in our DFT code, with a search for lower electronic states, 2 runs (108 to 112 atoms): 47 to 54 s each on 16 vCPUs (AMD EPYC).", "RPBE single point on a slab in our DFT code, with a search for lower electronic states, 2 runs (108 to 112 atoms): 45 to 80 s each on 16 vCPUs (AMD EPYC, Intel Xeon).", "searches for saddles and their ends with a learned potential, and not DFT (112 atoms): 8 s on one shared H100.", "rev-vdW-DF2 force constants of an adsorbate by finite differences in our DFT code (112 atoms): 544 s on 16 vCPUs (Intel Xeon)."]}